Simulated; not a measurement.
{"formula": "Pd3VTe4", "space_group": "R3m", "property": "magnetic ground state among collinear orders", "method": {"name": "r²SCAN+rVV10", "program": "dft", "known_error": "On metals of V to Ni other than oxides and halides in our tests, it told rightly whether a magnet has a net moment or is an antiferromagnet in 82 of 96, made strong magnets' net moments 14% too large on average, and gave moments to 13 of 22 that have no magnetic order. Its competing phases and elements may have used any of our builds. Put on one zero, their energies agreed within 0.13 meV per atom in nine of ten, but about one magnetic run in fifty ended in another state."}, "notes": ["The values leave out spin–orbit coupling.", "This is the lowest state found from five collinear starts."], "values": {"magnetic_order": "none", "kind_of_order_is_decided_in_this_method": true, "net_moment_μB_per_formula_unit": 0.0}, "structure": {"cell": {"a": 7.933, "c": 11.665}, "sites": [["Pd", "9b", 0.1528, 0.8472, 0], ["V", "3a", 0, 0, 0.186], ["Te", "3a", 0, 0, 0.4065], ["Te", "9b", 0.1573, 0.8427, 0.7762]], "relaxed_in": "r²SCAN+rVV10", "starting_structure": "a calculated one from the Alexandria database"}, "ground_state": {"method": "r²SCAN+rVV10", "program": "dft", "energy_above_hull_meV_per_atom": 138}}